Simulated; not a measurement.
{"material": "amorphous SiO₂/largely crystalline HfO₂ with an oxide layer of Ge, at 10.9×10¹⁴ cations/cm²", "family": "thinner and thicker dipole layers between amorphous silica and largely crystalline hafnia", "design": {"dopant": "Ge", "codopant": null, "share": 50, "cations": 12}, "added_cations_1e14_per_cm2": {"Ge": 10.88}, "method": "Learned potentials made this structure. NEP89 quenched the two films, and PET-MAD relaxed them, and then, with every mass set to 25 u, melted the middle of the stack at 5000 K, held it at 3200 K for 4.5 ps, cooled it to 1400 K in 9 ps and then to 100 K, and relaxed it. r²SCAN at 500 eV (PAW, Γ point, dipole correction) then relaxed it for up to 12 steps, towards 0.12 eV/Å. Atoms tagged 0 stayed where the potentials put them, and those tagged 2 moved as one body. The undoped stacks' and crystalline oxides' values were calculated beforehand in the DFT code, with the same PAW files. A threshold shift is the vacuum step of a blank, which is the same stack with a layer of HfO₂, less this stack's. The blank's layer has as many cations as this one. What HSE06 adds to the blank is taken from a blank with eight. No cell was tested for whether bonds still join the silica to the hafnia.", "check_against_measurements": "At this dose the method failed its check. With La, Al and Y, mean shifts from the blank were 0.37 V off, where predicting no shift gives 0.29, though the three came out in the measured order. From the stack with no layer, which wasn't the check's zero, they were 0.20 V off. The measured values were interpolated or scaled from other doses, and the other elements and quantities are unchecked at this one. No measured shift was compared for Ge.", "limits": "There is no silicon channel, gate metal or fixed charge, and the layer was put at the interface by hand. The potentials have no explicit long-range electrostatics. PET-MAD's energies favour large dipoles more than r²SCAN's do, so it probably exaggerates differences between layers. The slab's free faces can set its gap. The melt's height is fixed by an assumed volume for each oxide, which the added thickness mostly repeats.", "note": "This is one small glass. Its step scatters from glass to glass by 0.6 to 1.2 V, depending on the layer, so only the mean of many is a prediction. A state's shares are as the DFT code divides it among the atoms, and another division would give other shares.", "zero_of_the_shifts": "The blank only adds HfO₂ to HfO₂, which should shift nothing, yet its vacuum step lies 0.41 ± 0.05 V from that of the stack with no layer, for an unknown cause. So the zero of these shifts is unsure by about that much, and those from the blank were mostly more negative than the measured ones. This layer's mean shift is negative from the blank and positive from the stack with no layer, so the calculation doesn't show which way it moves a threshold.", "threshold_shift_of_all_cells_V": {"mean": -0.323, "standard_error": 0.074, "cells": 127, "mean_from_the_stack_with_no_layer": 0.088}, "r2SCAN": {"vacuum_step_hafnia_less_silica_eV": -0.58, "slab_gap_eV": 3.189, "highest_filled_state_shares": {"Si": 0.0, "O": 0.95, "Hf": 0.05, "Ge": 0.0}, "lowest_empty_state_shares": {"Si": 0.03, "O": 0.61, "Hf": 0.02, "Ge": 0.34}, "threshold_shift_V": -1.391, "largest_force_left_eV_per_angstrom": 0.097, "dopants": {"Ge": {"effective_coordination_number": 4.12, "oxygen_bond_angstrom": 1.769, "share_of_its_oxygens_on_Si": 0.26, "share_of_its_oxygens_on_Hf": 0.23}}, "Si_O_Si_bridges": 44, "oxygens_on_one_Si": 8, "O_O_bonds": 0}, "structure_from_the_learned_potentials": {"cell_angstrom": [10.5, 10.5, 30.0], "elements": "Si O Si O O Si Si O Si O O O O Si O Si O O O O Si O Si O O Si Si Si O O O O Si O O Si O O O Si O O O Si O Si O O O O O O O Si Si O O O O O O O Si Si Si O Si O O Si O O O Hf O O O Hf Hf O Hf O O O O O O O O O O Hf O O O Hf O O O Hf O O O O O Hf O O O Hf O Hf O Hf Hf O Hf O O O O O Hf Hf O Hf Hf O O O Hf O Hf Hf O O Hf O O O Hf O Hf Hf Ge O Ge O O O O Ge O Ge O O Ge Ge O O O O Ge O O O O O Ge O O O Ge O O O Ge O Ge Ge", "tags": "000011000110111111111010000111101010110101001101010011001110000000001100122111212212122122211111112122112221221221221211122211112212211221222111111111111111111111111111111111111111", "positions_angstrom": [[4.75, 7.036, 8.437], [2.42, 5.132, 5.691], [0.911, 1.338, 5.956], [9.968, 1.146, 5.187], [9.318, 6.027, 19.262], [7.329, 5.649, 9.063], [4.015, 5.354, 6.068], [6.361, 6.863, 8.647], [9.177, 10.267, 5.62], [10.356, 8.211, 9.774], [3.234, 2.257, 11.2], [8.077, 5.046, 7.789], [2.414, 4.538, 12.49], [3.99, 0.907, 10.701], [6.505, 4.516, 9.896], [0.246, 8.013, 11.358], [3.21, 4.657, 10.039], [9.962, 6.695, 11.958], [4.437, 0.958, 9.135], [2.215, 8.759, 8.968], [1.809, 4.636, 9.218], [4.184, 5.686, 7.677], [2.965, 8.518, 10.376], [8.884, 2.545, 7.901], [4.571, 6.675, 5.28], [6.017, 2.934, 6.043], [1.333, 4.062, 6.284], [6.841, 1.189, 11.213], [1.886, 7.807, 11.394], [7.505, 5.271, 12.224], [3.24, 9.997, 10.988], [9.097, 10.41, 7.26], [8.922, 5.54, 11.405], [2.568, 8.235, 5.299], [0.082, 1.903, 12.113], [8.727, 3.839, 6.928], [10.397, 9.366, 12.199], [7.017, 1.059, 9.593], [7.56, 3.459, 5.839], [7.626, 7.74, 15.775], [10.188, 4.301, 6.291], [5.332, 0.815, 11.566], [1.618, 2.688, 5.45], [0.97, 7.788, 8.652], [1.273, 6.174, 8.943], [10.274, 2.686, 10.718], [4.386, 8.223, 7.376], [9.369, 3.992, 11.122], [6.209, 0.022, 7.295], [9.831, 1.367, 9.786], [0.701, 8.116, 7.117], [10.209, 9.089, 5.099], [0.977, 3.524, 10.065], [3.458, 3.876, 11.451], [6.171, 10.5, 5.665], [0.667, 1.459, 7.555], [8.49, 6.225, 10.007], [4.97, 4.174, 11.984], [4.187, 7.521, 9.92], [5.818, 1.536, 5.204], [7.659, 10.104, 5.089], [1.819, 3.884, 7.806], [4.148, 8.184, 5.754], [5.887, 1.155, 8.405], [1.2, 8.951, 5.813], [4.926, 4.071, 5.651], [9.696, 1.158, 8.145], [5.078, 9.391, 5.164], [6.153, 7.701, 16.441], [6.511, 4.183, 11.495], [1.77, 10.483, 5.825], [5.759, 2.565, 7.614], [4.221, 7.742, 21.008], [4.386, 2.472, 24.486], [0.386, 9.476, 22.898], [6.748, 4.235, 21.219], [9.73, 9.154, 18.987], [5.506, 9.381, 20.773], [7.052, 7.722, 23.383], [9.638, 3.006, 18.834], [4.389, 5.971, 24.485], [3.243, 0.723, 24.908], [9.475, 4.214, 21.031], [5.685, 7.721, 24.856], [7.866, 4.257, 17.456], [0.388, 5.974, 22.898], [5.637, 9.475, 22.9], [8.205, 6.354, 15.137], [0.433, 4.222, 24.853], [8.162, 2.472, 23.095], [8.165, 5.972, 23.093], [2.915, 4.212, 19.444], [6.806, 7.732, 21.268], [7.043, 9.435, 19.346], [1.605, 5.877, 19.347], [5.364, 5.955, 20.798], [6.994, 2.448, 19.392], [1.562, 0.756, 21.249], [8.493, 4.222, 24.906], [0.185, 5.95, 20.78], [5.634, 2.473, 22.899], [3.245, 7.723, 24.907], [10.44, 5.094, 16.67], [9.857, 2.512, 15.95], [0.383, 2.471, 22.895], [9.638, 2.471, 24.482], [3.242, 4.223, 24.911], [1.912, 9.553, 19.355], [5.684, 4.221, 24.855], [9.641, 9.471, 24.486], [6.799, 0.671, 21.227], [9.637, 5.971, 24.483], [0.436, 0.723, 24.855], [7.997, 4.371, 19.525], [1.801, 4.222, 23.382], [2.915, 9.473, 23.096], [2.815, 0.863, 19.58], [5.637, 5.972, 22.898], [1.63, 2.463, 19.33], [9.53, 7.807, 21.088], [1.537, 4.199, 21.23], [8.495, 0.724, 24.91], [4.388, 9.473, 24.485], [7.051, 0.722, 23.384], [6.806, 6.086, 19.362], [0.364, 9.454, 20.756], [8.14, 7.664, 19.648], [4.281, 4.16, 20.995], [2.912, 2.473, 23.097], [2.915, 5.971, 23.096], [5.466, 2.442, 20.761], [5.685, 0.724, 24.857], [1.801, 0.722, 23.381], [2.846, 7.562, 19.417], [4.516, 8.964, 18.89], [8.163, 9.473, 23.102], [1.803, 7.722, 23.382], [4.29, 0.549, 20.889], [8.494, 7.72, 24.909], [0.435, 7.724, 24.854], [7.05, 4.222, 23.382], [1.548, 7.721, 21.158], [8.01, 0.719, 19.416], [0.194, 2.595, 20.738], [3.092, 2.805, 16.26], [4.159, 2.387, 19.185], [1.682, 0.041, 15.615], [2.559, 6.105, 14.984], [4.704, 2.392, 15.619], [4.084, 5.932, 19.231], [3.522, 7.499, 17.124], [10.205, 8.71, 17.342], [0.262, 7.566, 15.324], [9.473, 3.719, 17.197], [2.439, 1.167, 16.736], [2.17, 3.224, 14.845], [0.065, 0.409, 12.975], [1.828, 4.758, 14.109], [5.052, 10.342, 16.796], [8.338, 0.539, 17.444], [7.118, 2.688, 11.726], [7.746, 8.856, 14.611], [5.496, 0.877, 15.483], [2.56, 9.078, 15.37], [7.274, 1.226, 15.168], [1.457, 0.623, 14.001], [2.986, 4.041, 17.403], [0.089, 5.029, 13.956], [8.991, 1.02, 15.942], [9.236, 0.412, 14.197], [5.568, 10.425, 14.008], [1.178, 7.806, 17.577], [4.875, 8.63, 17.197], [0.061, 10.222, 16.381], [7.74, 0.153, 12.11], [9.617, 0.768, 20.587], [2.06, 7.473, 15.987], [8.592, 8.037, 17.086], [7.367, 10.37, 13.81], [9.923, 6.007, 15.25]]}, "structure_after_r2SCAN": {"cell_angstrom": [10.5, 10.5, 30.0], "elements": "Si O Si O O Si Si O Si O O O O Si O Si O O O O Si O Si O O Si Si Si O O O O Si O O Si O O O Si O O O Si O Si O O O O O O O Si Si O O O O O O O Si Si Si O Si O O Si O O O Hf O O O Hf Hf O Hf O O O O O O O O O O Hf O O O Hf O O O Hf O O O O O Hf O O O Hf O Hf O Hf Hf O Hf O O O O O Hf Hf O Hf Hf O O O Hf O Hf Hf O O Hf O O O Hf O Hf Hf Ge O Ge O O O O Ge O Ge O O Ge Ge O O O O Ge O O O O O Ge O O O Ge O O O Ge O Ge Ge", "tags": "000011000110111111111010000111101010110101001101010011001110000000001100122111212212122122211111112122112221221221221211122211112212211221222111111111111111111111111111111111111111", "positions_angstrom": [[4.75, 7.036, 8.437], [2.42, 5.132, 5.691], [0.911, 1.338, 5.956], [9.968, 1.146, 5.187], [9.698, 5.61, 19.26], [7.333, 5.639, 9.072], [4.015, 5.354, 6.068], [6.361, 6.863, 8.647], [9.177, 10.267, 5.62], [10.347, 8.132, 9.772], [3.277, 2.185, 11.17], [8.077, 5.046, 7.789], [2.508, 4.435, 12.453], [4.035, 0.834, 10.711], [6.55, 4.469, 9.891], [0.269, 7.907, 11.346], [3.261, 4.597, 10.008], [10.02, 6.582, 11.964], [4.454, 0.904, 9.138], [2.202, 8.766, 8.989], [1.838, 4.621, 9.223], [4.184, 5.686, 7.677], [2.967, 8.48, 10.385], [8.884, 2.545, 7.901], [4.571, 6.675, 5.28], [6.017, 2.934, 6.043], [1.333, 4.062, 6.284], [6.892, 1.083, 11.219], [1.906, 7.725, 11.376], [7.55, 5.167, 12.232], [3.262, 9.942, 11.008], [9.097, 10.41, 7.26], [8.957, 5.454, 11.415], [2.568, 8.235, 5.299], [0.209, 1.806, 12.104], [8.727, 3.839, 6.928], [10.414, 9.271, 12.135], [7.022, 1.031, 9.583], [7.56, 3.459, 5.839], [7.878, 7.425, 15.683], [10.188, 4.301, 6.291], [5.376, 0.733, 11.578], [1.618, 2.688, 5.45], [0.97, 7.788, 8.652], [1.319, 6.167, 8.935], [10.342, 2.626, 10.735], [4.386, 8.223, 7.376], [9.409, 3.911, 11.133], [6.209, 0.022, 7.295], [9.862, 1.34, 9.782], [0.701, 8.116, 7.117], [10.209, 9.089, 5.099], [1.016, 3.501, 10.072], [3.527, 3.79, 11.404], [6.171, 10.5, 5.665], [0.667, 1.459, 7.555], [8.496, 6.176, 10.038], [5.036, 4.06, 11.942], [4.185, 7.497, 9.911], [5.818, 1.536, 5.204], [7.659, 10.104, 5.089], [1.819, 3.884, 7.806], [4.148, 8.184, 5.754], [5.887, 1.155, 8.405], [1.2, 8.951, 5.813], [4.926, 4.071, 5.651], [9.696, 1.158, 8.145], [5.078, 9.391, 5.164], [6.385, 7.38, 16.284], [6.578, 4.078, 11.481], [1.77, 10.483, 5.825], [5.759, 2.565, 7.614], [4.601, 7.302, 21.022], [4.787, 2.03, 24.485], [0.786, 9.034, 22.897], [7.134, 3.812, 21.218], [10.063, 8.776, 18.954], [5.893, 8.936, 20.788], [7.453, 7.28, 23.383], [10.042, 2.591, 18.81], [4.789, 5.529, 24.484], [3.644, 0.281, 24.907], [9.862, 3.778, 21.025], [6.086, 7.278, 24.855], [8.203, 3.826, 17.468], [0.789, 5.532, 22.897], [6.037, 9.033, 22.899], [8.43, 6.006, 15.105], [0.834, 3.78, 24.852], [8.563, 2.03, 23.094], [8.565, 5.53, 23.092], [3.296, 3.778, 19.434], [7.195, 7.289, 21.269], [7.42, 9.005, 19.362], [1.982, 5.456, 19.337], [5.745, 5.518, 20.798], [7.4, 2.017, 19.427], [1.962, 0.316, 21.25], [8.893, 3.78, 24.905], [0.57, 5.524, 20.774], [6.034, 2.031, 22.898], [3.645, 7.281, 24.906], [10.735, 4.696, 16.631], [10.099, 2.118, 15.905], [0.784, 2.029, 22.894], [10.038, 2.029, 24.482], [3.642, 3.781, 24.91], [2.31, 9.126, 19.346], [6.084, 3.779, 24.854], [10.041, 9.029, 24.485], [7.196, 0.232, 21.229], [10.038, 5.529, 24.482], [0.837, 0.281, 24.854], [8.375, 3.948, 19.528], [2.202, 3.78, 23.381], [3.315, 9.031, 23.095], [3.201, 0.43, 19.602], [6.037, 5.53, 22.897], [2.013, 2.018, 19.333], [9.925, 7.395, 21.072], [1.93, 3.768, 21.215], [8.895, 0.282, 24.909], [4.789, 9.03, 24.484], [7.452, 0.28, 23.384], [7.184, 5.662, 19.362], [0.752, 9.029, 20.741], [8.513, 7.24, 19.658], [4.665, 3.723, 20.986], [3.312, 2.031, 23.096], [3.316, 5.529, 23.095], [5.855, 2.009, 20.762], [6.085, 0.282, 24.856], [2.201, 0.28, 23.38], [3.228, 7.126, 19.436], [4.935, 8.477, 18.891], [8.564, 9.031, 23.101], [2.204, 7.28, 23.381], [4.694, 0.107, 20.882], [8.895, 7.278, 24.909], [0.836, 7.282, 24.853], [7.451, 3.78, 23.381], [1.935, 7.294, 21.147], [8.396, 0.276, 19.446], [0.587, 2.167, 20.744], [3.302, 2.447, 16.168], [4.545, 1.959, 19.185], [1.86, -0.308, 15.513], [2.781, 5.788, 14.98], [4.893, 1.992, 15.519], [4.467, 5.5, 19.215], [3.778, 7.141, 17.102], [10.454, 8.331, 17.279], [0.464, 7.209, 15.361], [9.812, 3.301, 17.191], [2.617, 0.828, 16.608], [2.413, 2.927, 14.745], [0.205, 0.285, 12.933], [2.005, 4.483, 14.104], [5.189, 9.944, 16.762], [8.586, 0.171, 17.448], [7.188, 2.588, 11.713], [8.028, 8.512, 14.483], [5.652, 0.458, 15.438], [2.743, 8.726, 15.312], [7.434, 0.805, 15.198], [1.643, 0.312, 13.903], [3.255, 3.609, 17.385], [0.267, 4.733, 13.927], [9.18, 0.656, 15.93], [9.392, 0.177, 14.137], [5.762, 10.004, 13.964], [1.425, 7.435, 17.578], [5.153, 8.23, 17.172], [0.254, 9.848, 16.293], [7.807, 0.025, 12.067], [10.016, 0.343, 20.597], [2.292, 7.136, 16.0], [8.812, 7.728, 17.021], [7.56, 10.055, 13.761], [10.133, 5.648, 15.275]]}, "run_times": ["melt and quench of 2 cells with the learned potential PET-MAD, 64 runs (180 atoms): 3,212 to 9,440 s each on 4 vCPUs (AMD EPYC, Intel Xeon).", "r²SCAN relaxation, 128 runs (180 atoms): 86 to 940 s each on 16 vCPUs (AMD EPYC, Intel Xeon).", "HSE06 single point, 4 runs (180 atoms): 495 to 1,134 s each on 16 vCPUs (AMD EPYC)."]}